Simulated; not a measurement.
{"formula": "PtRuO4", "space_group": "Cmmm", "property": "relaxed structure and formation energy", "method": {"name": "r²SCAN", "program": "our DFT code", "known_error": "On oxides and halides in our tests, it missed measured formation enthalpies by 0.07 eV per atom and volumes by 1% on average. Its competing phases and elements may have used any of our builds. Put on one zero, their energies agreed within 0.13 meV per atom in nine of ten, but about one magnetic run in fifty ended in another state."}, "notes": ["The values with spin–orbit coupling rest on a further run, with no atom moved and the spins started along c. All the others leave it out. In our tests on six compounds, our DFT code and VASP differed by 0.01 eV per atom on average in the coupling's effect on the formation energy.", "The hull is built from a list of measured and predicted phases of these elements, in the same method. Most of those were relaxed by a learned potential and then loosely by DFT, which in a few left the potential's cell as it was.", "In our tests the cohesive energies of 22 transition metals missed by 0.4 eV per atom on average, and a compound carries its elements' errors in proportion.", "A label such as O1 counts that element's sites, in the structure's order.", "The formation energy is relative to fcc Pt, hcp Ru and O₂ molecules.", "Its two gaps alone don't show whether spin–orbit coupling has inverted the bands.", "Without a U, r²SCAN can turn an insulating oxide or halide with moments into a metal.", "The magnetic orders were compared without spin–orbit coupling, which is strong on Ru, and can change which is lowest.", "r²SCAN can give a metal moments that are too large, or that the real one lacks, and can choose the wrong order."], "caution": "Some of these results are doubtful; see the notes after them.", "structure": {"cell": {"a": 6.388, "b": 6.422, "c": 3.136}, "sites": [["Pt", "2a", 0, 0, 0], ["Ru", "2c", 0.5, 0, 0.5], ["O", "4g", 0.3114, 0, 0], ["O", "4j", 0, 0.1944, 0.5]], "relaxed_in": "r²SCAN", "before_relaxation": {"source": "a calculated one from the Open Quantum Materials Database", "space_group": "P2/m", "cell": {"a": 4.353, "b": 3.158, "c": 4.672, "beta": 90}, "sites": [["Pt", "1a", 0, 0, 0], ["Ru", "1h", 0.5, 0.5, 0.5], ["O", "2m", 0.2852, 0, 0.3356], ["O", "2n", 0.2283, 0.5, 0.8322]]}}, "values": {"formation_energy_eV_per_atom": -0.923, "energy_above_hull_meV_per_atom": 7, "cohesive_energy_eV_per_atom": 4.81, "band_gap_eV": 0.0, "states_at_fermi_level_per_eV_per_atom": 0.06, "unenhanced_sommerfeld_coefficient_mJ_per_K2_per_mol_of_atoms": 0.13, "density_g_per_cm3": 9.3, "volume_Å3_per_atom": 10.72, "magnetic_order": "antiferromagnetic", "kind_of_order_is_decided_in_this_method": true, "net_moment_μB_per_formula_unit": 0.0, "formation_energy_with_spin_orbit_eV_per_atom": -0.94, "band_gap_with_spin_orbit_eV": 0.07, "dimensions_of_bonding": 3, "is_polar": false, "nearest_neighbours_Å": {"Ru–O": 1.96, "Pt–O": 1.99}, "neighbours": {"Pt": "6 O (2 at 1.99 and 4 at 2.00 Å) [PtO₆ octahedron, angles 77 to 103°]", "Ru": "6 O (2 at 1.96 and 4 at 1.98 Å) [RuO₆ octahedron, angles 75 to 105°]", "O1": "2 Ru at 1.98 Å and 1 Pt at 1.99 Å", "O2": "1 Ru at 1.96 Å and 2 Pt at 2.00 Å"}, "shortest_distances_of_other_pairs_Å": {"Pt–Pt": 3.14, "Ru–Ru": 3.14, "Pt–Ru": 3.56}, "lowest_mixture_of_other_formulas": [{"formula": "PtO2", "space_group": "Pnnm", "share_of_atoms": 0.5, "formation_energy_eV_per_atom": -0.625, "structure_is_from": "the Materials Project"}, {"formula": "RuO2", "space_group": "P4_2/mnm", "share_of_atoms": 0.5, "formation_energy_eV_per_atom": -1.193, "structure_is_from": "the Materials Project"}], "energy_above_that_mixture_meV_per_atom": -14}, "notes_on_the_results": {"notes": ["DFT reaches this structure both by itself and after a learned potential has taken the relaxation's first steps. No distortion of lower symmetry was looked for, except any that an order of spins or orbitals brings, so the crystal may be unstable against one.", "The states at the Fermi level are averaged over about 0.1 eV. Its bands overlap so little that this average may be what gives it most of them, so they and the Sommerfeld coefficient are only rough.", "The crystal's relaxation began in space group P2/m with 6 atoms in the primitive cell, and ended within 0.03 Å of the higher symmetry of space group Cmmm.", "Through its 6 O, Pt shares edges with 2 Pt, and corners with 8 Ru. Through its 6 O, Ru shares edges with 2 Ru, and corners with 8 Pt.", "The crystal lies 7 meV per atom above another structure of this formula, one from Alexandria in space group I4_1md. That structure has a formation energy of −0.930 eV per atom and 10.7 Å³ per atom, and is listed with 12 atoms in its primitive cell. On its own mesh of k-points, that structure's gap is 0.2 eV in r²SCAN (a full calculation may find another magnetic order, and a gap that differs by about 1 eV).", "Any gap is under 0.05 eV, as the valence and conduction bands touch or nearly do. They are at most 0.03 eV apart."]}, "run_times": {"relaxation_and_ground_state": ["The learned potential PET-MAD, first guess at the structure, which DFT may not use (6 atoms): 11 s on 4 vCPUs (Intel Xeon).", "Our DFT code, r²SCAN single point, 8 runs (6 atoms): from 8 s (432 k-points, light settings) to 16 s (432 k-points, spin-polarised, light settings) on 4 vCPUs (Intel Xeon), summing to 94 s.", "Our DFT code, r²SCAN single point, 7 runs (spin-polarised, light settings): from 6 s (12 atoms, 216 k-points) to 15 s (24 atoms, 128 k-points) on 16 vCPUs (AMD EPYC), summing to 67 s.", "Our DFT code, r²SCAN relaxation, 6 runs: from 7 s (6 atoms, 216 k-points, spin-polarised, 6 steps) to 27 s (12 atoms, 288 k-points, spin-polarised, 8 steps) on 16 vCPUs (AMD EPYC), summing to 1.7 min.", "Our DFT code, r²SCAN single point with band energies, 2 runs (12 atoms, 9×9×9 k-mesh, spin-polarised): 16 s (bands at 26 k-points) and 25 s (bands at 478 k-points) on 16 vCPUs (AMD EPYC).", "Our DFT code, r²SCAN single point with density of states (12 atoms, 180 k-points, 1,440-point k-mesh for the density of states, spin-polarised): 21 s on 16 vCPUs (AMD EPYC).", "Our DFT code, r²SCAN+SOC single point with density of states (12 atoms, 180 k-points, 1,440-point k-mesh for the density of states): 2.0 min on 16 vCPUs (AMD EPYC).", "Our DFT code, r²SCAN+SOC single point with band energies, 2 runs (12 atoms, 180 k-points): 21 s (with a search for the band edges over many further k-points) and 22 s (bands at 14 k-points) on 16 vCPUs (AMD EPYC).", "Together these used 1.9 vCPU-hours."]}}